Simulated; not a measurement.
{"formula": "Mg3SnSe4", "space_group": "I-42m", "property": "Mössbauer parameters", "of": {"nucleus": "119Sn"}, "method": {"name": "r²SCAN+rVV10", "program": "dft", "known_error": "In our tests its isomer shifts missed 27 measured ones by 0.12 mm/s on average, and its splittings were typically a quarter off, and too large for tin(II)."}, "notes": ["The parameters are for atoms at rest. Velocities are for the γ ray of 23.87 keV. The splitting has the sign of eQVzz, for the excited level's tabulated quadrupole moment Q of −132 mb (Stone, IAEA, INDC(NDS)-0833, 2021).", "The isomer shift is against CaSnO₃ or SnO₂, from the density at the nucleus by a straight line that is fitted to the measured shifts of 27 sites. How well it ranks similar crystals hasn't been tested.", "Spin–orbit coupling is left out, which can move the gradients at and beside Sn. In our tests it moved some heavy elements' by next to nothing, and Bi's in Bi₂Se₃ by over half.", "The remaining notes are on the crystal's structure and ground state.", "The gap in r²SCAN+rVV10 is typically 20 to 30% too narrow, by our tests."], "structure": {"cell": {"a": 6.158, "c": 12.08}, "sites": [["Mg", "2a", 0, 0, 0], ["Mg", "4d", 0, 0.5, 0.25], ["Sn", "2b", 0, 0, 0.5], ["Se", "8i", 0.2265, 0.2265, 0.1355]], "relaxed_in": "r²SCAN+rVV10", "starting_structure": "a calculated one from the Alexandria database"}, "values": {"sites": {"Sn": {"isomer_shift_mm_per_s": 3.98, "quadrupole_splitting_mm_per_s": -0.02, "Vzz_1e21_V_per_m2": 0.22, "asymmetry": 0, "Vzz_axis": "along c"}}}, "ground_state": {"method": "r²SCAN+rVV10", "program": "dft", "energy_above_hull_meV_per_atom": 151, "magnetic_order": "none"}, "notes_on_the_results": {"notes": ["By Löwdin's projections, Sn's valence shell holds 1.95 s and 1.68 p electrons, of which the p orbital along the axis of Vzz holds 0.56 electrons, and the two across it 0.56 each on average. These counts move charge from anions to cations, so they compare only between sites with like neighbours, and to about 0.03 electron. In our tests an imbalance of under 0.2 electron followed the gradient poorly. In a few test crystals an s electron was worth about +3.6 mm/s of shift, and a p electron −0.4."]}, "run_times": {"this_property": ["r²SCAN+rVV10 single point with electric field gradients (8 atoms, 200 k-points): 19 s on 4 vCPUs (AMD EPYC).", "r²SCAN+rVV10 single point (8 atoms, 200 k-points): 25 s on 4 vCPUs (AMD EPYC).", "Together these used 2.9 vCPU-minutes."]}}